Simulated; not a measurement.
{"formula": "Np2C3", "space_group": "I-43d", "property": "plasma frequency and Fermi velocity", "method": {"name": "r²SCAN", "program": "The DFT code and BoltzTraP2 26.3.1", "known_error": "In our tests on 28 metals, its plasma frequencies missed the measured ones by 13% in the median and were mostly too high, most of all in the magnets Fe and FeSn, at 1.7 and 2.6 times the measured."}, "notes": ["BoltzTraP2 interpolated the bands from 595 irreducible k-points. The sums over the Fermi surface are at 300 K, without spin–orbit coupling, averaged over magnetic domains. The plasma frequency is Drude's, unscreened. All electrons are taken to have one mean free path λ, which isn't calculated. Correlations that make electrons heavier are left out.", "In reality an actinide's 5f bands are much changed by spin–orbit coupling and by correlation, which are left out, so these figures are only a rough guide wherever those bands reach the Fermi level.", "These are the figures of the magnetic order that is given, and can change much with that order.", "The remaining notes are on the crystal's structure and ground state.", "A partly filled 5f shell has several states in r²SCAN, and a calculation can end in one that is up to 0.1 eV per atom above the lowest, with another gap and another ranking of the magnetic orders. In our tests, r²SCAN's volumes for metals with moments on uranium, plutonium or americium ran from 6% too small to 15% too large.", "The ground state's moments on neptunium are the spins alone, without the orbital moments that spin–orbit coupling brings. The real moments on neptunium, and their order, may be quite different, and in many such metals they vanish.", "DFT can miss strong correlation in the 5f bands of neptunium, so the real states at the Fermi level may be quite different.", "r²SCAN can give a metal moments that are too large, or that the real one lacks, and can choose the wrong order."], "caution": "The crystal's structure or ground state is in some doubt; see the notes after the results.", "structure": {"cell": {"a": 8.235}, "sites": [["Np", "16c", 0.0481, 0.0481, 0.0481], ["C", "24d", 0.291, 0, 0.25]], "relaxed_in": "r²SCAN", "starting_structure": "a calculated one from the Materials Project"}, "values": {"plasma_frequency_eV": 1.12, "rms_fermi_velocity_1e5_m_per_s": 1.29, "resistivity_times_mean_free_path_1e-16_ohm_m2": 53.2}, "ground_state": {"method": "r²SCAN", "program": "dft", "energy_above_hull_meV_per_atom": 0, "magnetic_order": "antiferromagnetic"}, "notes_on_the_results": {"notes": ["On their own k-mesh, these sums have 0.40 states per eV and atom at the Fermi level.", "The remaining notes are on the crystal's structure and ground state.", "In its magnetic order, a distortion strains the crystal by up to 0.8% and shifts atoms by up to 0.03 Å, which is averaged out in the structure that is given."]}, "run_times": {"this_property": ["r²SCAN single point with band energies, 6 runs (20 atoms, 7×7×7 k-mesh, spin-polarised): from 6.9 min (bands at 320 k-points) to 8.9 min (bands at 84 k-points) on 16 vCPUs (AMD EPYC), summing to 45 min.", "BoltzTraP2, band interpolation and Boltzmann transport, 3 runs (20 atoms, 18 bands): from 7 s (84 irreducible k-points) to 8 s (214 irreducible k-points) on 4 vCPUs (AMD EPYC), summing to 22 s.", "Together these used 12 vCPU-hours."]}}